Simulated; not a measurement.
{"property": "adsorption energy beyond DFT", "adsorbate": "MoO2Cl2", "adsorbate_name": "dichlorodioxomolybdenum", "adsorbate_formula": "Cl2MoO2", "surface": "bare monoclinic HfO₂(-111)", "series": ["Adsorption of compounds of Mo on bare monoclinic HfO₂(-111), changing the ligands", "Adsorption of MoO2Cl2 on bare oxides, changing the oxide", "Adsorption of MoO2Cl2 on bare HfO₂, changing its form and face", "Adsorption of MoO2Cl2 on monoclinic HfO₂(-111), changing how the surface is ended"], "definition": "The energy of the slab with one adsorbate, less those of the relaxed clean slab and the free adsorbate, so that a negative one means binding. It has no zero-point, thermal or spin–orbit term.", "slab": "The slab was cut from the bulk crystal, with 3 trilayers, of which the lowest is held. Its back is bare and relaxed. Its cell has 72 O and 36 Hf, and one adsorbate on one side, which is 0.76 per nm².", "structures": "A value beyond DFT is from single points on r²SCAN+rVV10's lattice and structures, and not at its own minimum. The structure with the adsorbate is the lowest found in which it stays whole, from poses that learned potentials proposed. Its Mo is bonded to 2 O of the surface; 1 of its O is bonded to 1 Hf of the surface; 2 of its Cl are each bonded to 1 Hf of the surface.", "methods": {"RPA": "Exact exchange and the RPA's correlation on PBEsol's orbitals, with PAW, cutoffs of 570 eV for the orbitals and 200 eV for the response, and the DFT code's own corrections for that cutoff and for the mesh. It takes the whole slab, without spin, in a cell 22 Å high, with the Γ point, and the free adsorbate in a box. rSE adds renormalised single excitations.", "the functionals": "Plane-wave PAW DFT, with a dipole correction and Gaussian smearing of 0.01 eV, extrapolated to none. r²SCAN+rVV10 relaxed the slabs at a cutoff of 570 eV with the Γ point. rev-vdW-DF2, RPBE-D3, HSE06-D3 and ωB97M-V are self-consistent single points on those structures, at 510 eV (570 for ωB97M-V). D3 is the dftd3 library's, with zero damping for RPBE and Becke–Johnson damping for HSE06. The free adsorbate is in a box, at Γ. The DFT code's cutoffs are the middle of a smooth edge, and its single points have its search for lower electronic states. The slab's runs have no spin, and that with the adsorbate was tested for a magnetic state."}, "known_errors": {"beyond DFT": "This sort of face and adsorbate is unchecked against measurements. Against 13 measured energies of small molecules on bare TiO₂, RPA+rSE erred by 0.23 eV (29%) on average, nearly all by binding too strongly, which missed our marks; RPA erred by 0.06 eV (8%) on average, which met our marks; r²SCAN+rVV10 erred by 0.14 eV (18%) in the same cases. rSE can overshoot in bonds to a metal with an empty d shell. In 76 adsorptions on covalent faces, mostly weak ones (with a median of 0.4 eV), correcting a cluster to CCSD(T) moved RPA+rSE by 0.03 eV (6%) on average, and the RPA alone lay 0.09 eV (17%) from the result. In tests of convergence alone, a finer mesh or a higher response cutoff moved the RPA by 0.01 eV (1%) on average.", "the functionals": "Against 25 measured energies of small molecules on bare MgO, TiO₂ and ZnO, r²SCAN+rVV10 passed our check. It missed them by 0.12 eV on average (20% of their mean), always binding too strongly, and changes between like cases by 0.08 eV (23%). The other methods' errors in the energies were 9% in rev-vdW-DF2, 17% in RPBE-D3, 24% in HSE06-D3 and 19% in ωB97M-V. None of those adsorbates had Cl or Mo, so this case counts as unchecked. In 76 adsorptions of molecules on silicon and, less often, its oxide and nitride, mostly weak ones, the mean differences from our values corrected to CCSD(T) were 8% (0.05 eV) for r²SCAN+rVV10, 10% for rev-vdW-DF2, 12% for ωB97M-V, 15% for RPBE-D3 and 17% for HSE06-D3. In 70 random cases, two searches that were at least as thorough as this one differed by over 0.05 eV in five (by up to 1.2 eV, or about 50%), and in a sixth only one of them found a minimum with the molecule whole. So a lower structure is missed in a few per cent or more. In 25 cases, 1.3 to 2 times the area moved the energy by 0.02 eV on average (1%), and 0.19 at most. In 27 cases on nine crystalline faces, a slab half as thick again moved it by 0.01 eV on average (1%) and 0.08 at most, but on rutile TiO₂(110) the thickness moved it by up to 0.3 eV (12%)."}, "adsorption_energy_eV": {"RPA+rSE": -3.25, "RPA": -2.79, "r²SCAN+rVV10": -3.07, "rev-vdW-DF2": -2.51, "RPBE-D3": -2.04, "HSE06-D3": -3.12, "ωB97M-V": -3.1}, "agreement": "All the methods agree on the sign.", "parts_of_RPA+rSE_eV": {"without_correlation": -1.03, "RPA_correlation": -1.76, "single_excitations": -0.46}, "structure": {"about": "In Å, from the slab's nearest atom, with z along the outward normal.", "cell_ang": [[11.87, 0.0, 0.0], [-4.945, 11.033, 0.0], [0.0, 0.0, 30.0]], "adsorbate": ["Mo 0.02 1.51 1.09", "O 0.43 1.04 2.64", "O 1.43 2.43 0.56", "Cl -1.09 3.71 1.41", "Cl -2.37 0.76 1.43"], "nearest_atoms_of_the_slab": ["O 0.00 0.00 0.00", "Hf 1.45 2.85 -1.53", "O -0.58 2.22 -1.13", "O 3.48 2.43 -0.95", "Hf -2.00 0.65 -1.13", "Hf -1.75 4.10 -1.24", "O -3.00 2.53 -0.81", "O -2.99 -1.26 -0.79", "O 1.81 0.85 -2.11", "O 0.27 4.61 -1.40", "O -2.34 6.19 -0.71", "O 2.62 4.43 -2.31", "Hf 3.89 0.41 -1.36"]}, "run_times": ["the RPA on PBEsol's orbitals, in the DFT code, 2 runs (108 to 113 atoms): 67 to 72 s each on one H200.", "the RPA on PBEsol's orbitals, for the free adsorbate, in the DFT code (5 atoms): 26 s on one H200."]}